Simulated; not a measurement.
{"formula": "LaCoC2", "space_group": "P4_1", "property": "plasma frequency and Fermi velocity", "method": {"name": "r²SCAN", "program": "The DFT code and BoltzTraP2 26.3.1", "known_error": "In our tests on 28 metals, its plasma frequencies missed the measured ones by 13% in the median and were mostly too high, most of all in the magnets Fe and FeSn, at 1.7 and 2.6 times the measured."}, "notes": ["BoltzTraP2 interpolated the bands from 411 irreducible k-points. The sums over the Fermi surface are at 300 K, without spin–orbit coupling. The plasma frequency is Drude's, unscreened. All electrons are taken to have one mean free path λ, which isn't calculated. Correlations that make electrons heavier are left out."], "caution": "Some of these results are doubtful; see the notes after them.", "values": {"plasma_frequency_eV": 0.29, "rms_fermi_velocity_1e5_m_per_s": 1.07, "resistivity_times_mean_free_path_1e-16_ohm_m2": 679, "lowest_plasma_frequency_eV": 0.21, "highest_plasma_frequency_eV": 0.32, "resistivity_times_mean_free_path_along_best_axis_1e-16_ohm_m2": 570, "resistivity_times_mean_free_path_along_worst_axis_1e-16_ohm_m2": null}, "structure": {"cell": {"a": 3.863, "c": 14.467}, "sites": [["La", "4a", 0.1459, 0.1469, 0], ["Co", "4a", 0.3495, 0.641, 0.1533], ["C", "4a", 0.1519, 0.354, 0.6141], ["C", "4a", 0.3429, 0.6394, 0.2881]], "relaxed_in": "r²SCAN", "starting_structure": "a calculated one from the Alexandria database"}, "ground_state": {"method": "r²SCAN", "program": "dft", "energy_above_hull_meV_per_atom": 0, "magnetic_order": "none"}, "notes_on_the_results": {"notes": ["The plasma frequency is 0.32 eV in the ab plane and 0.21 along c, with a root mean square of 0.29. On their own k-mesh, these sums have 0.038 states per eV and atom at the Fermi level.", "The resistivity times λ is 570 × 10⁻¹⁶ Ω m² in the ab plane and 1100 along c, with a harmonic mean of 679. A product of over 999 isn't given as a value, since it is only rough, and the k-mesh's noise can make it far too low.", "In this method it has few carriers, whose number rests on a slight overlap of the bands, so these figures are only rough.", "The remaining notes are on the crystal's structure and ground state.", "The ground state's bands, in r²SCAN, touch or overlap only slightly, and that functional can close a real gap."]}, "run_times": {"this_property": ["r²SCAN single point with band energies, 5 runs (16 atoms, 196 k-points): from 18 s (bands at 63 k-points) to 49 s (bands at 320 k-points) on 16 vCPUs (AMD EPYC), summing to 2.5 min.", "BoltzTraP2, band interpolation and Boltzmann transport, 3 runs (16 atoms, 5 bands): from 3 s (63 irreducible k-points) to 3 s (411 irreducible k-points) on 4 vCPUs (Intel Xeon), summing to 9 s.", "Together these used 41 vCPU-minutes."]}}